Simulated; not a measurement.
{"step": "CH3N(CH2)CH3* → N(CH3)2* + CH2*", "face": "γ-TiAl(110)", "about": "Part of a network of reactions for the thermal atomic layer deposition of TiAl on itself. The slab was cut from the crystal at rev-vdW-DF2's lattice (a = 2.808, c = 4.064 Å), and is 8.4 Å thick, with its lowest 57% of atoms held and Al outermost. Its indices are those of the usual four-atom cell, whose a is √2 times that one. In rev-vdW-DF2 it had the lowest surface energy, by only 1 to 3%, of 8 endings of 5 low-index faces that aren't polar, each in its smallest cell, at chemical potentials midway between those of the film's equilibria with its two neighbouring solids. In rev-vdW-DF2's tests of this slab with Cl, CO and an adatom, a finer k-mesh than the energies' moved an energy of adsorption by up to 0.02 eV (1.3%), a wider cell (where the site was the same) by 0.02 eV (1.4%), and more held layers by 0.09 eV (6.0%), where the percentages are of those energies' mean size. The film is taken to be this form of the crystal, though it may grow in another, or be amorphous. The clean slab has no moment in rev-vdW-DF2, but r²SCAN+rVV10 has a magnetic state that is 5 meV an atom lower, which isn't used.", "method": "Plane-wave PAW DFT in our DFT code. rev-vdW-DF2 made the structures and vibrations, from starts that learned potentials proposed, and r²SCAN+rVV10, optB88-vdW and RPBE are single points on those structures. optB88-vdW is close kin to rev-vdW-DF2, so their agreement shows little, and RPBE has no dispersion, so it binds large fragments too weakly. A star marks what is adsorbed. Each fragment is alone in its cell on a clean face, where a film that grows is crowded and rough. Energies are electronic, with no zero-point energy unless they say so. The slab is Al48Ti36, with its lowest 48 atoms held, in a cell of 1.37 nm² by 25 Å, with a dipole correction. Its k-mesh is 2×2 shifted for structures and 3×3 for energies, which are extrapolated from a Gaussian smearing of 0.2 eV. Each energy had a search for lower electronic states. rev-vdW-DF2's also tested for a magnet, and the other methods have spin only where it found one. Wavenumbers are with the slab held still, so by the reduced mass the stretch of a bond to one of its atoms is too low, by up to about half where that atom is much the lighter. Reactants and products are each at their lowest found, and apart, from runs that aren't among those timed here. Atoms count as bonded within 1.22 times the sum of their covalent radii plus 0.1 Å, and hollows of different stacking aren't told apart.", "search": "The learned potential PET-MAD began 18 scans and 40 guesses with the bonds half made, and refined the lowest, which it also tried at 24 other places. Another learned potential climbed from 32 copies of the lowest tops. DFT tried 2 of the lowest paths, and a lower one may exist. Moves between sites and conformers are taken to be faster than the step. One calculator jumped between all these structures, which is the likely cause of any warning on its trajectory's energy.", "known_errors": ["Against 15 barriers of small molecules on Ru, Rh, Ir and NiAl, derived from measurements (three are those of functionals that match molecular beams, one of them RPBE), the mean absolute error was 0.41 eV (46% of the mean size) in rev-vdW-DF2, 0.50 (55%) in r²SCAN+rVV10, 0.35 (39%) in optB88-vdW and 0.16 (18%) in RPBE. On average rev-vdW-DF2 put the 7 from the gas 0.56 eV (77%) too low, the 5 splittings on the surface 0.29 eV (31%) too low and the 3 recombinations 0.28 eV (22%) too high. In rev-vdW-DF2, 29 differences between them of over 0.2 eV (0.87 on average) were 58% off, and 86% had the right sign. So rev-vdW-DF2 missed our pass mark (0.2 eV and 25%, with differences under 50% off and 85% right in sign). RPBE met it. Trends between faces are barely tested. No measured case had a halogen, a precursor or a large ligand, or was on Mo or a silicide.", "A random 162 steps were searched again on PET-MAD alone, about three times as hard and from another seed. In rev-vdW-DF2 its top was over 0.1 eV lower (about 14% of a typical barrier) in 24, and that much higher in 11. Only 10 of the lower ones were converged saddles that lead to the products, and those were at most 0.5 eV lower.", "As a test of the program alone, VASP made r²SCAN+rVV10 single points on the same structures for 1099 steps of smaller fragments without spin. Its barriers differed from our DFT code's by a mean 0.004 eV (0.6% of their mean size), and by at most 0.03."], "outcome": "The top is a saddle that was converged on DFT's forces, with a negative curvature along its mode. DFT relaxations from its two sides gave the structures before and after it. Those could stop at 0.05 eV/Å, so either may be a shelf and no true minimum.", "top_above_the_reactants_eV": {"rev-vdW-DF2": 0.79, "r²SCAN+rVV10": 0.81, "optB88-vdW": 0.83, "RPBE": 0.91, "range": "0.12 eV, 14% of their mean size (0.04 eV without RPBE)"}, "reaction_energy_eV": {"rev-vdW-DF2": -0.75, "r²SCAN+rVV10": -0.8, "optB88-vdW": -0.74, "RPBE": -0.51, "range": "0.29 eV, 41% of their mean size (0.06 eV without RPBE)", "signs": "agree"}, "rates": {"about": "By transition-state theory, at kT/h over the highest in free energy of the top and the two sides, with no tunnelling, diffusion or count of equivalent paths. Where two fragments meet, a constant is per site, and is to be multiplied by both coverages. The adsorbate's atoms vibrate harmonically on a rigid slab, with imaginary modes and those under 50 cm⁻¹ raised to that, which understates the entropy of what is loosely bound.", "°C": [200, 300, 400], "forward": {"rev-vdW-DF2_zero_point_change_to_the_top_eV": -0.14, "rev-vdW-DF2_prefactor_over_the_top_at_300_°C_per_s": "1.6e+13", "log10_rate_constant_per_s": {"rev-vdW-DF2": [6.1, 7.5, 8.4], "r²SCAN+rVV10": [5.9, 7.3, 8.3], "optB88-vdW": [5.7, 7.1, 8.1], "RPBE": [4.9, 6.4, 7.5], "range": [1.2, 1.1, 0.9], "range_without_RPBE": [0.4, 0.4, 0.3]}}, "backward": {"rev-vdW-DF2_zero_point_change_to_the_top_eV": 0.0, "rev-vdW-DF2_prefactor_over_the_top_at_300_°C_per_s": "1.3e+13", "log10_rate_constant_per_s": {"rev-vdW-DF2": [-3.4, -0.5, 1.6], "r²SCAN+rVV10": [-4.1, -1.1, 1.0], "optB88-vdW": [-3.6, -0.7, 1.4], "RPBE": [-2.1, 0.6, 2.4], "range": [2.0, 1.7, 1.4], "range_without_RPBE": [0.7, 0.6, 0.6]}}}, "in_rev-vdW-DF2": {"apart": {"CH3N(CH2)CH3*": "C to 1 Al; N to 1 Al", "CH2*": "C to 2 Al and 2 Ti; H to 1 Ti", "N(CH3)2*": "N to 2 Al"}, "along_the_path": {"before": {"eV_against_the_top_on_the_structures_mesh": -0.23, "parting_C1–N4_Å": 1.55, "bonded": "C to 1 Al and 2 Ti; N to 1 Al"}, "top": {"eV_against_the_top_on_the_structures_mesh": 0.0, "parting_C1–N4_Å": 1.93, "bonded": "C to 1 Al and 2 Ti; N to 1 Al"}, "after": {"eV_against_the_top_on_the_structures_mesh": -1.13, "parting_C1–N4_Å": 3.09, "bonded": "C to 2 Al and 2 Ti; H to 1 Ti; N to 1 Al"}}, "at_the_top": {"bonds_to_the_slab_Å": {"C1–Al(s)": [2.22], "C1–Ti(s)": [2.36, 2.36], "N4–Al(s)": [1.92]}, "own_bonds_Å": {"N4–C5": 1.46, "N4–C9": 1.46}, "bader_charge_e": -1.2, "bader_charges_e": {"C1": -0.78, "N4": -1.15, "C5": 0.32, "C9": 0.32}, "work_function_eV": {"clean": 4.29, "with_it": 3.67}, "d_band_centre_of_the_bonded_atoms_when_clean_eV": 1.13, "largest_move_of_a_slab_atom_Å": 0.51, "wavenumbers_cm-1": "420i 87 106 132 184 186 240 281 299 313 398 406 513 903 972 1015 1018 1071 1125 1149 1202 1212 1375 1397 1408 1425 1428 1442 2868 2883 2886 2942 2942 2946 2955 2957", "structure_Å": "C1 0.00 0.00 0.88; H2 -0.45 -0.90 1.33; H3 -0.45 0.91 1.32; N4 1.50 0.00 2.08; C5 1.46 -1.19 2.91; H6 2.43 -1.34 3.42; H7 1.27 -2.09 2.29; H8 0.67 -1.12 3.67; C9 1.47 1.20 2.90; H10 0.67 1.14 3.66; H11 1.28 2.09 2.28; H12 2.43 1.35 3.42; Ti(s) -0.19 1.31 -1.08; Ti(s) -0.18 -1.31 -1.08; Al(s) 2.14 0.00 0.26"}}, "run_times": ["a search for a fragment's poses with the learned potential PET-MAD (96 atoms): 1,645 s on 16 vCPUs (Intel Xeon).", "a search for a step's saddles with the learned potential PET-MAD (96 atoms): 992 s on 16 vCPUs (AMD EPYC).", "rev-vdW-DF2 search for a saddle and its ends in our DFT code, with the learned potential PET-MAD choosing the steps (96 atoms): 1,007 s on 16 vCPUs (AMD EPYC).", "rev-vdW-DF2 relaxation of a slab in our DFT code (84 atoms): 24 s on 16 vCPUs (AMD EPYC).", "rev-vdW-DF2 single point on a slab in our DFT code, with a search for lower electronic states, 3 runs (84 to 96 atoms): 22 to 441 s each on 16 vCPUs (AMD EPYC, Intel Xeon).", "r²SCAN+rVV10 single point on a slab in our DFT code, with a search for lower electronic states, 2 runs (84 to 96 atoms): 85 to 335 s each on 16 vCPUs (AMD EPYC, Intel Xeon).", "optB88-vdW single point on a slab in our DFT code, with a search for lower electronic states, 2 runs (84 to 96 atoms): 35 to 48 s each on 16 vCPUs (AMD EPYC).", "RPBE single point on a slab in our DFT code, with a search for lower electronic states, 2 runs (84 to 96 atoms): 26 to 51 s each on 16 vCPUs (AMD EPYC).", "searches for saddles and their ends with a learned potential, and not DFT (96 atoms): 24 s on one shared H100.", "rev-vdW-DF2 force constants of an adsorbate by finite differences in our DFT code, 2 runs (96 atoms): 565 to 1,066 s each on 16 vCPUs (AMD EPYC, Intel Xeon)."]}